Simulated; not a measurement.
{"property": "formation energy and charge levels of a defect in a 2D semiconductor or insulator", "host": "monolayer MoSe₂ (2H)", "formula": "MoSe2", "defect": "Y on a site of Mo beside an adatom of H", "symbol": "Y_Mo–H_ad", "series": ["Atoms on a site of Mo, beside an adatom of H, in monolayer MoSe₂, with what is put in changing", "Monolayers with Y on the site of a cation beside H as an adatom, with the host changing"], "method": "Plane-wave PAW DFT in our DFT code, on a free-standing monolayer that repeats only in its plane, with no symmetry and no vibrations. r²SCAN+rVV10 made 110 rough relaxations in a cell of 48 sites at one k-point, from different sites, remade bonds, random moves and net spins, and from the lowest neutral shapes among 120 relaxations in a learned potential. The search had no starts from the learned potential PET-MAD. In 3,051 other cases its starts gave a neutral form over 0.1 eV (4% of a typical gap) below the other first starts' in 1.0%, and such a form of another defect in 2.4%. That test covered only neutral states. r²SCAN+rVV10 relaxed the lowest few at each charge in the main cell of 108 sites at Γ, and HSE06, which has no dispersion here, relaxed the lowest few of those, and each charge's shape at the next. r²SCAN+rVV10 also tried HSE06's lowest. rev-vdW-DF2 relaxed only r²SCAN+rVV10's lowest, or failing that HSE06's. Each of these three functionals has its own lattice, which is held. Forces were brought under 0.025 eV/Å. The charges from −2 to +2 were tried. The screened hybrid is a single point on HSE06's structure. It is r²SCAN with a share of exact exchange that follows the sheet's calculated screening, from 6% at short range to 100% at long range. Spin–orbit coupling is only in the values that name it, which are single points with any moment along the normal. Each listed charge's lowest state in the main cell was tested by our DFT code's search for lower electronic states. A charged cell is corrected to a lone defect by our own form of the dielectric-slab correction (after Komsa and others, Phys. Rev. X 4, 031044), with r²SCAN+rVV10's static polarisabilities and the far atoms' potentials. The large cell has 243 sites.", "lab_check_and_known_error": "This kind missed its lab check for levels, sites and ionisation energies, and passed it for the type of doping. The levels were measured by tunnelling in Mo and W dichalcogenides on substrates, while these sheets are free, and are themselves uncertain by 0.1 to 0.35 eV. With spin–orbit shifts added, HSE06's one-electron levels missed 21 measured depths by 0.30 eV on average (14% of the gap, against a mark of 10%), mostly by being shallower, and ordered 87% of clearly different pairs rightly. Its charge transition levels missed 12 by 0.29 eV (15%), the screened hybrid's by 0.27 (14%), and both ordered only 55% rightly. HSE06 had the measured type of doping in 24 of 26 cases, and the site, shape or spin in 10 of 14, some of them measured on thicker crystals, and two hosts' ionisation energies missed by 3% on average. Before doubtful measurements were set aside those were 25 of 29, 10 of 15 and, for three hosts, 6%. No formation energy was checked against a measurement. In r²SCAN+rVV10, and mostly in Mo and W dichalcogenides, a cell about twice as large moved formation energies and levels by 0.02 eV on average (under 1% of the mean energy or gap), though a shallow carrier's can move by 0.2. In that functional VASP repeated 49 formation energies to 0.02 eV on average (0.7% of their mean size), and 99 levels to under 0.01 eV (0.3% of the gap). In 59 cases from across this kind, a search with three times the starts found an HSE06 state that was over 0.1 eV lower (4% of a typical gap) at 10 of 195 charges, by up to 0.85 eV, though at none in a Mo or W dichalcogenide.", "definitions": "A defect counts as named while its guests stay near their sites and no other atom leaves its own by most of a bond. Other defects of the same atoms, such as swaps, weren't searched in full. Charge transition levels are thermodynamic, between the lowest shapes and spins found at each charge, and include the weakly screened energy of charging a sheet in vacuum. Of the band gaps, only the screened hybrid's and G₀W₀'s have that energy too, so a level just beyond another method's edge (a negative depth) can be inside a free sheet's gap. The screened hybrid's depths can be a few tenths of an eV too large, as its gap is mostly wider than G₀W₀'s and lacks spin–orbit coupling. A substrate or a dielectric would narrow the gap, and make donors and acceptors shallower. A carrier spreads over the cell if its mean weight on the outer half of the atoms is over 60% of that on all. A charge that is only such a carrier isn't counted, and a method that doesn't hold a charge has no value for its levels. A defect that is positive at mid-gap acts as a donor, and one that is negative as an acceptor, while a neutral one may still be a deep trap. There two charges are given where a level lies within 0.1 eV, and a neutral defect's spread carrier counts as given up. The screening length is 2π times the in-plane polarisability. One-electron levels are Kohn–Sham eigenvalues above that method's valence band, aligned by the far atoms with no charge correction. They're among the ten bands on either side of the last filled one, less those that spread over the cell. Without spin or spin–orbit coupling each holds two electrons. HSE06's solid reservoirs have r²SCAN+rVV10's cells, which are scaled to its own minimum unless they hold layers, chains or molecules. In a limit that is rich in one of the host's elements, the monolayer sets the other's, and no further compound is considered. A method in which the monolayer is unstable against its elements has no such limits. Heights count from the bent sheet, and nearest atoms are in Å from the defect's middle, with z along the normal. Moments are Hirshfeld's. A small v is a vacancy.", "notes": ["In HSE06 and r²SCAN+rVV10 neutral Y_Mo–H_ad is metastable, since the same atoms are lower as another defect, which is described at the end. No barrier between them was calculated, and no other neutral value is of that form.", "Y_Mo–H_ad(+1) has another spin within 0.05 eV in HSE06, so its spin is undecided.", "Y_Mo–H_ad(0) has another spin within 0.05 eV in HSE06, so its spin is undecided.", "In HSE06 the level to the charge +2 lies well inside the valence band, and isn't listed.", "In HSE06 the charge +1 is stable over less than 0.15 eV, which is within the method's error."], "host_values": {"lattice_constants_Å": {"HSE06": [3.281], "r²SCAN+rVV10": [3.304], "rev-vdW-DF2": [3.304]}, "bonds_in_HSE06_Å": {"Mo–Se": [2.51]}, "band_gap_eV": {"HSE06": 1.98, "screened hybrid": 2.44, "r²SCAN+rVV10": 1.57, "rev-vdW-DF2": 1.49, "r²SCAN+rVV10 with spin–orbit coupling": 1.46, "G₀W₀ from r²SCAN, on HSE06's structure": 2.18}, "valence_band_from_the_vacuum_eV": {"HSE06": -5.72, "screened hybrid": -5.99, "r²SCAN+rVV10": -5.58, "rev-vdW-DF2": -5.53, "r²SCAN+rVV10 with spin–orbit coupling": -5.48}, "static_screening_length_in_r²SCAN+rVV10_Å": 49.5, "carriers_trapped_by_the_perfect_sheet": {"about": "In the same cells and methods, the sheet with no defect was searched for a pair of holes or of electrons that traps itself, from joined atoms and broken bonds, and in HSE06 for a single carrier, from a few distortions. A positive depth means that they are lower trapped than in the band, and a negative one that the state is metastable. No barrier to trapping was calculated, and none of this was checked against a measurement.", "states": [{"carriers": "an electron", "structure_in_HSE06": "No bond is made or broken. The largest moment is 0.53 μB, on Mo.", "transition": "(0/-1)", "below_the_conduction_band_eV": {"HSE06": -0.29, "screened hybrid": -0.07}}]}, "formation_energy_eV_per_formula_unit": {"HSE06": -2.31, "r²SCAN+rVV10": -2.05, "rev-vdW-DF2": -1.85}}, "formation_energy_when_neutral_eV": {"caution": "Some of these results are doubtful; see the notes after them.", "from hcp Y, H₂ gas and bcc Mo": {"HSE06": 0.87, "r²SCAN+rVV10": 0.56, "rev-vdW-DF2": 0.79, "r²SCAN+rVV10 in the large cell": 0.55}, "on the two limits": "They are lower bounds, since a guest's own compounds with the host's elements may form first, which can raise them by several eV.", "Mo-rich, with Y from hcp Y and H from H₂ gas": {"HSE06": 0.87, "r²SCAN+rVV10": 0.56, "rev-vdW-DF2": 0.79}, "Se-rich, with Y from hcp Y and H from H₂ gas": {"HSE06": -1.44, "r²SCAN+rVV10": -1.48, "rev-vdW-DF2": -1.06}, "notes_on_the_results": {"caution": ["At the charge 0 the same atoms were 0.7 eV lower as another defect, in HSE06, which isn't counted."]}}, "energy_to_part_it_into_its_two_neutral_defects_eV": {"HSE06": 1.33, "r²SCAN+rVV10": 1.27, "rev-vdW-DF2": 1.4}, "charge_with_the_Fermi_level_at_mid_gap": {"HSE06": "-1", "screened hybrid": "-1", "r²SCAN+rVV10": "-1", "rev-vdW-DF2": "-1"}, "charges_stable_within_the_gap": {"HSE06": [1, 0, -1, -2], "screened hybrid": [1, 0, -1, -2]}, "charge_transition_levels": [{"transition": "(+1/0)", "caution": "Some of these results are doubtful; see the notes after them.", "from_the_vacuum_eV": {"HSE06": -5.67, "screened hybrid": -5.67, "r²SCAN+rVV10": -5.67, "rev-vdW-DF2": -5.74, "r²SCAN+rVV10 with spin–orbit coupling": -5.67, "r²SCAN+rVV10 in the large cell": -5.68}, "above_the_valence_band_eV": {"HSE06": 0.06, "screened hybrid": 0.31, "r²SCAN+rVV10": -0.09, "rev-vdW-DF2": -0.21, "r²SCAN+rVV10 with spin–orbit coupling": -0.19, "r²SCAN+rVV10 in the large cell": -0.1}, "below_the_conduction_band_eV": {"HSE06": 1.92, "screened hybrid": 2.12, "r²SCAN+rVV10": 1.66, "rev-vdW-DF2": 1.7, "r²SCAN+rVV10 with spin–orbit coupling": 1.65, "r²SCAN+rVV10 in the large cell": 1.67}, "notes_on_the_results": {"caution": ["At the charge +1 the same atoms were 0.7 eV lower as another defect, in r²SCAN+rVV10's rough search, which isn't counted. At the charge 0 the same atoms were 0.7 eV lower as another defect, in HSE06, which isn't counted."]}}, {"transition": "(0/-1)", "caution": "Some of these results are doubtful; see the notes after them.", "from_the_vacuum_eV": {"HSE06": -4.93, "screened hybrid": -4.94, "r²SCAN+rVV10": -4.94, "rev-vdW-DF2": -4.95, "r²SCAN+rVV10 with spin–orbit coupling": -4.93, "r²SCAN+rVV10 in the large cell": -4.96}, "above_the_valence_band_eV": {"HSE06": 0.79, "screened hybrid": 1.05, "r²SCAN+rVV10": 0.64, "rev-vdW-DF2": 0.58, "r²SCAN+rVV10 with spin–orbit coupling": 0.55, "r²SCAN+rVV10 in the large cell": 0.62}, "below_the_conduction_band_eV": {"HSE06": 1.18, "screened hybrid": 1.39, "r²SCAN+rVV10": 0.93, "rev-vdW-DF2": 0.91, "r²SCAN+rVV10 with spin–orbit coupling": 0.91, "r²SCAN+rVV10 in the large cell": 0.95}, "notes_on_the_results": {"caution": ["At the charge 0 the same atoms were 0.7 eV lower as another defect, in HSE06, which isn't counted. At the charge -1 the same atoms were 0.6 eV lower as another defect, in r²SCAN+rVV10's rough search, which isn't counted."]}}, {"transition": "(-1/-2)", "caution": "Some of these results are doubtful; see the notes after them.", "from_the_vacuum_eV": {"HSE06": -4.0, "screened hybrid": -4.02, "r²SCAN+rVV10": -4.04, "rev-vdW-DF2": -4.1, "r²SCAN+rVV10 with spin–orbit coupling": -4.03, "r²SCAN+rVV10 in the large cell": -4.06}, "above_the_valence_band_eV": {"HSE06": 1.72, "screened hybrid": 1.96, "r²SCAN+rVV10": 1.54, "rev-vdW-DF2": 1.43, "r²SCAN+rVV10 with spin–orbit coupling": 1.45, "r²SCAN+rVV10 in the large cell": 1.52}, "below_the_conduction_band_eV": {"HSE06": 0.26, "screened hybrid": 0.47, "r²SCAN+rVV10": 0.03, "rev-vdW-DF2": 0.06, "r²SCAN+rVV10 with spin–orbit coupling": 0.01, "r²SCAN+rVV10 in the large cell": 0.05}, "notes_on_the_results": {"caution": ["At the charge -1 the same atoms were 0.6 eV lower as another defect, in r²SCAN+rVV10's rough search, which isn't counted. At the charge -2 the same atoms were 0.5 eV lower as another defect, in r²SCAN+rVV10's rough search, which isn't counted."]}}], "agreement_of_the_methods": "HSE06, r²SCAN+rVV10 and rev-vdW-DF2 agree on the sign of the formation energy from the elements, and span 0.31 eV, or 36% of the largest. HSE06, screened hybrid, r²SCAN+rVV10 and rev-vdW-DF2 agree on its charge at mid-gap. From the vacuum, the 4 functionals' (+1/0) levels span 0.07 eV, or 4% of HSE06's gap. From the vacuum, the 4 functionals' (0/-1) levels span 0.02 eV, or 1% of HSE06's gap. From the vacuum, the 4 functionals' (-1/-2) levels span 0.10 eV, or 5% of HSE06's gap.", "states": [{"charge": 1, "method": "HSE06", "net_spin_μB": 3, "structure": "One Y lies 0.05 Å along the normal from a site of Mo, with 1 H at 2.24 Å, 6 Se at 2.69, 2.72 (×2), 2.75 (×2) and 2.96 Å and 6 Mo at 3.42 Å. One H lies 2.06 Å along the normal and 0.76 Å sideways from a site of Mo, with 1 Se at 1.52 Å and 1 Y at 2.24 Å. The Y and the H are 2.23 Å apart.", "largest_moments_μB": ["Mo 0.49", "Mo 0.49", "Mo 0.42", "Mo 0.42", "Mo 0.31", "Mo 0.31", "Y 0.21"], "Bader_charges_e": ["Y +1.74", "H -0.09"], "one_electron_levels_in_the_gap_eV": {"HSE06": ["1.45: up, empty, 73% on Mo, 26% on Se", "1.74: up, empty, 58% on Mo, 39% on Se", "1.93: up, empty, 60% on Mo, 38% on Se", "0.66: down, empty, 63% on Mo, 29% on Se, 6% on Y", "0.77: down, empty, 66% on Mo, 27% on Se, 7% on Y", "0.88: down, empty, 59% on Mo, 31% on Se, 8% on Y"], "r²SCAN+rVV10 with spin–orbit coupling": ["0.19: empty", "0.29: empty", "0.39: empty", "1.07: empty", "1.33: empty", "1.44: empty"]}, "charge_correction_eV": 0.71, "nearest_atoms": ["Y -0.33 0.19 -0.03", "H 0.33 -0.19 2.07", "Se 1.63 -0.94 1.88", "Se -2.17 -0.87 1.70", "Se -0.33 2.32 1.70", "Se 1.53 -0.88 -1.67", "Se -0.32 2.32 -1.72", "Se -2.17 -0.88 -1.72", "Mo -1.99 3.18 -0.01", "Mo -3.75 0.14 -0.01", "Mo 1.33 3.18 0.00", "Mo -2.09 -2.75 0.00", "Mo 1.41 -2.76 0.03", "Mo 3.10 0.16 0.03", "Se -0.36 -3.60 1.64", "Se 2.94 2.11 1.64"], "next_states_found": [{"higher_by_eV": {"HSE06": 0.01}, "net_spin_μB": 1, "structure": "One Y lies 0.05 Å along the normal from a site of Mo, with 1 H at 2.24 Å, 6 Se at 2.69, 2.72 (×2), 2.75 (×2) and 2.96 Å and 6 Mo at 3.42 Å. One H lies 2.06 Å along the normal and 0.76 Å sideways from a site of Mo, with 1 Se at 1.52 Å and 1 Y at 2.24 Å. The Y and the H are 2.24 Å apart. Its moments are opposed (a broken-symmetry state), so this isn't a true gap between multiplets."}, {"higher_by_eV": {"HSE06": 0.03}, "net_spin_μB": 3, "structure": "One Y lies 0.09 Å sideways from a site of Mo, with 6 Se at 2.71 (×4) and 2.74 (×2) Å and 6 Mo at 3.36 (×2), 3.43 (×2) and 3.54 (×2) Å. One H lies 1.32 Å beyond the sheet's outer plane of atoms, leaning from its nearest atom, with 1 Se at 1.47 Å. The Y and the H are 4.10 Å apart."}]}, {"charge": 0, "method": "HSE06", "net_spin_μB": 2, "structure": "One Y lies 0.05 Å along the normal from a site of Mo, with 1 H at 2.22 Å, 6 Se at 2.68, 2.70, 2.74 (×2), 2.77 and 2.91 Å and 6 Mo at 3.34 (×2), 3.41 (×2) and 3.45 (×2) Å. One H lies 2.05 Å along the normal and 0.74 Å sideways from a site of Mo, with 1 Se at 1.53 Å and 1 Y at 2.22 Å. The Y and the H are 2.22 Å apart.", "largest_moments_μB": ["Mo 0.52", "Mo 0.48", "Mo 0.38", "Mo 0.31", "Y 0.14", "Mo 0.05"], "Bader_charges_e": ["Y +1.72", "H -0.09"], "one_electron_levels_in_the_gap_eV": {"HSE06": ["0.10: up, filled, 69% on Mo, 27% on Se", "1.59: up, empty, 69% on Mo, 30% on Se", "1.96: up, empty, 59% on Mo, 40% on Se", "0.10: down, filled, 67% on Mo, 28% on Se", "0.82: down, empty, 64% on Mo, 29% on Se, 6% on Y", "0.96: down, empty, 60% on Mo, 30% on Se, 7% on Y"], "r²SCAN+rVV10 with spin–orbit coupling": ["0.07 (×2): filled", "0.33: empty", "0.47: empty", "1.21: empty"]}, "nearest_atoms": ["Y -0.25 0.25 -0.04", "H 0.25 -0.25 2.06", "Se 1.65 -0.86 1.87", "Se -2.12 -0.82 1.69", "Se -0.29 2.35 1.72", "Se 1.55 -0.83 -1.70", "Se -0.29 2.36 -1.73", "Se -2.13 -0.83 -1.72", "Mo 3.08 0.26 0.04", "Mo 1.40 3.17 0.01", "Se -0.31 -3.54 1.63", "Mo -1.93 3.22 -0.01", "Mo 1.46 -2.70 0.02", "Mo -3.70 0.18 -0.02", "Mo -2.05 -2.69 -0.01", "Se 3.01 2.18 1.66"], "next_states_found": [{"higher_by_eV": {"HSE06": 0.01}, "net_spin_μB": 0, "structure": "One Y lies 0.05 Å along the normal from a site of Mo, with 1 H at 2.23 Å, 6 Se at 2.68, 2.70, 2.73 (×2), 2.77 and 2.92 Å and 6 Mo at 3.34 (×2), 3.41 (×2) and 3.45 (×2) Å. One H lies 2.05 Å along the normal and 0.75 Å sideways from a site of Mo, with 1 Se at 1.53 Å and 1 Y at 2.23 Å. The Y and the H are 2.22 Å apart. Its moments are opposed (a broken-symmetry state), so this isn't a true gap between multiplets."}, {"higher_by_eV": {"HSE06": 0.09}, "net_spin_μB": 2, "structure": "One Y lies 0.07 Å sideways from a site of Mo, with 6 Se at 2.71 (×3) and 2.73 (×3) Å and 6 Mo at 3.35 (×2), 3.39, 3.46 (×2) and 3.51 Å. One H lies 1.29 Å beyond the sheet's outer plane of atoms, leaning from its nearest atom, with 1 Se at 1.47 Å. The Y and the H are 4.12 Å apart."}]}, {"charge": -1, "method": "HSE06", "net_spin_μB": 1, "structure": "One Y lies 0.05 Å along the normal from a site of Mo, with 1 H at 2.20 Å, 6 Se at 2.67, 2.72 (×2), 2.75 (×2) and 2.88 Å and 6 Mo at 3.34 (×2), 3.38 (×2) and 3.43 (×2) Å. One H lies 2.05 Å along the normal and 0.67 Å sideways from a site of Mo, with 1 Se at 1.54 Å and 1 Y at 2.20 Å. The Y and the H are 2.21 Å apart.", "largest_moments_μB": ["Mo 0.44", "Mo 0.44", "Y 0.07"], "Bader_charges_e": ["Y +1.71", "H -0.09"], "one_electron_levels_in_the_gap_eV": {"HSE06": ["0.11 (×2): up, filled, 60% on Mo, 33% on Se", "0.21: up, filled, 70% on Mo, 26% on Se", "1.83: up, empty, 68% on Mo, 31% on Se", "0.12: down, filled, 60% on Mo, 33% on Se, 5% on Y", "0.23: down, filled, 68% on Mo, 27% on Se, 5% on Y", "1.08: down, empty, 61% on Mo, 30% on Se, 7% on Y"], "r²SCAN+rVV10 with spin–orbit coupling": ["0.03: filled", "0.10 (×2): filled", "0.19 (×2): filled", "0.59: empty", "1.41: empty"]}, "charge_correction_eV": 0.73, "nearest_atoms": ["Y 0.28 0.16 -0.04", "H -0.28 -0.16 2.07", "Se -1.60 -0.92 1.86", "Se 0.30 2.28 1.71", "Se 2.13 -0.88 1.71", "Se -1.52 -0.88 -1.72", "Se 0.30 2.29 -1.73", "Se 2.13 -0.89 -1.73", "Mo -1.37 -2.75 0.03", "Mo -3.06 0.18 0.03", "Mo -1.39 3.10 0.00", "Mo 2.00 -2.76 0.00", "Mo 1.93 3.16 -0.01", "Mo 3.71 0.09 -0.01", "Se -2.99 2.10 1.66", "Se 0.33 -3.64 1.66"], "next_states_found": [{"higher_by_eV": {"HSE06": 0.14}, "net_spin_μB": 1, "structure": "One Y lies on a site of Mo, with 6 Se at 2.71 (×3) and 2.73 (×3) Å and 6 Mo at 3.39 (×4) and 3.42 (×2) Å. One H lies 1.26 Å beyond the sheet's outer plane of atoms, leaning from its nearest atom, with 1 Se at 1.47 Å. The Y and the H are 4.16 Å apart."}]}, {"charge": -2, "method": "HSE06", "net_spin_μB": 0, "structure": "One Y lies 0.06 Å along the normal from a site of Mo, with 1 H at 2.17 Å, 6 Se at 2.69, 2.71 (×2), 2.74 (×2) and 2.88 Å and 6 Mo at 3.38 Å. One H lies 2.01 Å along the normal and 0.63 Å sideways from a site of Mo, with 1 Se at 1.56 Å and 1 Y at 2.17 Å. The Y and the H are 2.18 Å apart.", "Bader_charges_e": ["Y +1.69", "H -0.08"], "one_electron_levels_in_the_gap_eV": {"HSE06": ["0.22: filled, 58% on Mo, 34% on Se, 6% on Y", "0.39: filled, 63% on Mo, 31% on Se, 5% on Y", "0.44: filled, 61% on Mo, 31% on Se, 6% on Y"], "r²SCAN+rVV10 with spin–orbit coupling": ["0.20 (×2): filled", "0.32 (×2): filled", "0.41 (×2): filled"]}, "charge_correction_eV": 2.92, "nearest_atoms": ["Y -0.27 0.17 -0.06", "H 0.27 -0.17 2.02", "Se 1.62 -0.92 1.83", "Se -2.07 -0.88 1.72", "Se -0.27 2.26 1.71", "Se 1.56 -0.89 -1.72", "Se -2.09 -0.90 -1.76", "Se -0.26 2.28 -1.76", "Mo -3.64 0.14 -0.01", "Mo -1.93 3.10 -0.01", "Mo 3.11 0.16 0.03", "Mo 1.40 3.10 0.00", "Mo -1.97 -2.75 0.00", "Mo 1.43 -2.75 0.03", "Se -0.28 -3.63 1.64", "Se 3.01 2.08 1.64"], "next_states_found": [{"higher_by_eV": {"HSE06": 0.16}, "net_spin_μB": 0, "structure": "One Y lies 0.07 Å sideways from a site of Mo, with 6 Se at 2.71 (×4) and 2.72 (×2) Å and 6 Mo at 3.32 (×2), 3.38 (×2) and 3.46 (×2) Å. One H lies 1.23 Å beyond the sheet's outer plane of atoms, leaning from its nearest atom, with 1 Se at 1.47 Å. The Y and the H are 4.16 Å apart."}]}], "lowest_neutral_shapes_of_the_search": [{"method": "r²SCAN+rVV10, roughly, in the small cell", "above_the_lowest_eV": 0.0, "net_spin_μB": 2, "structure": "One Y lies 0.05 Å along the normal and 0.05 Å sideways from a site of Mo, with 1 H at 2.22 Å, 6 Se at 2.68, 2.71, 2.74 (×2), 2.77 and 2.90 Å and 6 Mo at 3.34, 3.36, 3.41 (×2), 3.43 and 3.45 Å. One H lies 2.04 Å along the normal and 0.75 Å sideways from a site of Mo, with 1 Se at 1.54 Å and 1 Y at 2.22 Å. The Y and the H are 2.22 Å apart."}, {"method": "r²SCAN+rVV10, roughly, in the small cell", "above_the_lowest_eV": 0.15, "net_spin_μB": 2, "structure": "One Y lies 0.08 Å sideways from a site of Mo, with 6 Se at 2.69, 2.72 (×3) and 2.73 (×2) Å and 6 Mo at 3.34, 3.36, 3.38, 3.46 (×2) and 3.51 Å. One H lies 1.30 Å beyond the sheet's outer plane of atoms, leaning from its nearest atom, with 1 Se at 1.47 Å. The Y and the H are 4.12 Å apart."}, {"method": "r²SCAN+rVV10, roughly, in the small cell", "above_the_lowest_eV": 0.38, "net_spin_μB": 2, "structure": "One Y lies on a site of Mo, with 6 Se at 2.71 (×3) and 2.74 (×3) Å and 6 Mo at 3.35, 3.38 (×2), 3.41 and 3.46 (×2) Å. One H lies 0.20 Å beyond the sheet's outer plane of atoms, with 1 Se at 1.61 Å and 1 Mo at 1.90 Å. The Y and the H are 3.71 Å apart."}], "the_same_neutral_atoms_as_another_defect": {"lower_by_eV": {"HSE06": 0.7, "r²SCAN+rVV10": 0.76}, "method": "HSE06", "net_spin_μB": 2, "structure": "One Y lies on a site of Mo, with 1 H at 2.14 Å, 6 Se at 2.74 Å and 6 Mo at 3.40 Å. One H lies in the sheet's middle plane, bridging two atoms, with 2 Mo at 1.85 Å and 1 Y at 2.14 Å. The Y and the H are 2.14 Å apart."}, "run_times": ["r²SCAN+rVV10 single point in our DFT code (48 atoms): 16 s on 4 vCPUs (AMD EPYC).", "r²SCAN+rVV10 rough relaxations of the search, up to eight in turn, in our DFT code, 15 runs (49 atoms): 412 to 1,953 s each on 4 vCPUs (AMD EPYC 9755).", "relaxations with a learned potential, and not DFT (49 atoms): 9 s on one shared H100.", "r²SCAN+rVV10 single point in our DFT code, 7 runs (108 to 109 atoms): 47 to 206 s each on 16 vCPUs (AMD EPYC, AMD EPYC 9755, Intel Xeon 6975P-C).", "r²SCAN+rVV10 relaxation in our DFT code, 18 runs (109 atoms): 146 to 1,088 s each on 16 vCPUs (AMD EPYC 9755, Intel Xeon 6975P-C).", "HSE06 single point in our DFT code (108 atoms): 20 s on one H200.", "HSE06 relaxation in our DFT code, 18 runs (109 atoms): 17 to 42 s each on one H100.", "r²SCAN+rVV10 search for a lower electronic state in our DFT code, 9 runs (109 atoms): 606 to 2,413 s each on 16 vCPUs (AMD EPYC 9755, Intel Xeon 6975P-C).", "HSE06 search for a lower electronic state in our DFT code, 8 runs (109 atoms): 57 to 86 s each on one H100.", "screened hybrid single point in our DFT code (108 atoms): 43 s on one H200.", "screened hybrid single point with a search for a lower electronic state in our DFT code, 5 runs (109 atoms): 64 to 150 s each on one H100.", "rev-vdW-DF2 single point in our DFT code (108 atoms): 37 s on 16 vCPUs (AMD EPYC).", "rev-vdW-DF2 relaxation with a search for a lower electronic state in our DFT code, 5 runs (109 atoms): 165 to 625 s each on 16 vCPUs (AMD EPYC 9755, Intel Xeon 6975P-C).", "r²SCAN+rVV10 spin–orbit single point in our DFT code (108 atoms): 20 s on one H200.", "r²SCAN+rVV10 spin–orbit single point with a search for a lower electronic state in our DFT code, 5 runs (109 atoms): 26 to 184 s each on one H100.", "r²SCAN+rVV10 single point in our DFT code (243 atoms): 16 s on one H100.", "r²SCAN+rVV10 relaxation in our DFT code, 5 runs (244 atoms): 20 to 52 s each on one H100."]}